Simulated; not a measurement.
{"formula": "Fr4K2BiSb", "space_group": "P-6m2", "property": "Bader charges", "method": {"name": "r²SCAN+rVV10, with Bader's analysis of the density", "program": "our DFT code", "known_error": "In our tests on over 100 crystals, our DFT code's and VASP's mean charges of an element differed by 0.01 e in the median, and by about 0.3 e at most, in perchlorates, where our DFT code's match a calculation with all the electrons."}, "notes": ["A Bader charge is not an oxidation state: in a salt it's usually smaller, and in an alloy it also counts how the atoms share the space.", "Our own script averages the atoms' charges, and gives any maximum of the density on a bond between two like atoms of a non-metal or metalloid to those atoms.", "The values leave out spin–orbit coupling.", "The remaining notes are on the crystal's structure and ground state.", "Nearly all the compounds of Fr from which the hull is built are copies of like elements' compounds, so a missing competing phase is likelier than usual.", "Without spin–orbit coupling, the gap in r²SCAN+rVV10 of a compound of Pb, Bi or Po can be far wider than the real one, as it is in PbTe and Bi₂Te₃.", "With spin–orbit coupling a gap in r²SCAN+rVV10 is usually too narrow, so it needn't be nearer the real one than the gap without."], "structure": {"cell": {"a": 6.267, "c": 12.349}, "sites": [["Fr", "2g", 0, 0, 0.3365], ["Fr", "2h", "1/3", "2/3", 0.1672], ["K", "1e", "2/3", "1/3", 0], ["K", "1f", "2/3", "1/3", 0.5], ["Bi", "1a", 0, 0, 0], ["Sb", "1d", "1/3", "2/3", 0.5]], "relaxed_in": "r²SCAN+rVV10", "starting_structure": "a guess, made by putting other elements into another crystal's structure, with its cell estimated from like compounds, by learned potentials and a fit to DFT's volumes"}, "values": {"mean_charges_e": {"Fr": 0.59, "K": 0.71, "Bi": -1.86, "Sb": -1.91}, "mean_basin_volumes_Å3": {"Fr": 51.0, "K": 27.4, "Bi": 75.5, "Sb": 73.4}}, "ground_state": {"method": "r²SCAN+rVV10", "program": "our DFT code", "energy_above_hull_meV_per_atom": 8, "magnetic_order": "none"}, "notes_on_the_results": {"notes": ["The basins leave out 3% of the cell, where the density is under 0.001 electrons per bohr³.", "The remaining notes are on the crystal's structure and ground state.", "Spin–orbit coupling takes the ground state's density of states at the Fermi level from 0.00 to 0.53 per eV per atom."]}, "run_times": {"this_property": ["Our DFT code, r²SCAN+rVV10 single point with Bader charges (8 atoms, 108 k-points): 68 s on 4 vCPUs (Intel Xeon)."]}}